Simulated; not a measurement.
{"property": "core-level binding energies and their shifts (XPS)", "surface": "bare β-Ga₂O₃(010)", "species": "SiMe3Cl (chlorotrimethylsilane), after a reaction on the surface. It is split into C3H9Si (bonded to the surface's O) and Cl (bonded to the surface's Ga). Within the adsorbate 1 Si–Cl bond opened.", "structure_from": "r²SCAN+rVV10 in our DFT code relaxed it, after a search with a learned potential. That search was for the whole adsorbate and met this product on the way, so other products may lie lower, and the barrier to it wasn't calculated. In that functional it lies at -2.89 eV from the clean slab and the free adsorbate.", "series": ["Core levels of the products of the adsorption of trimethylsilyl compounds, Me3SiX, on bare β-Ga₂O₃(010), changing the group X", "Core levels of the products of the adsorption of the methylchlorosilanes on bare β-Ga₂O₃(010), changing the number of Cl", "Core levels of the products of the adsorption of SiMe3Cl on bare oxides, changing the oxide", "Core levels of the products of the adsorption of SiMe3Cl on β-Ga₂O₃(010), changing how the surface is ended"], "slab": "The slab was cut from the bulk crystal, with 6 planes, of which the lowest 2 are held. Its back is bare and relaxed. Here its cell has 48 Ga, 72 O, Si, 3 C, 9 H and Cl in all, on 1.37 nm², which makes 0.73 of the added species per nm². The clean face is metastable, as a rearranged form of a slab of 120 atoms lies about 1.2 eV lower in r²SCAN+rVV10.", "definition": "A binding energy is the energy that takes one electron out of that atom's core shell, with the other electrons relaxed and the nuclei held, as in the main line of an X-ray photoelectron spectrum (XPS). It counts from the clean face's vacuum level, with the substrate's own lines held where they are on the clean face, as spectra are aligned in practice. A measured spectrum counts from the sample's Fermi level, and so lies several eV lower, so it's the distances between the lines here, the substrate's included, that compare with one. A shift is this line less the other, so that a positive one is a higher binding energy. Its initial-state part is the change in the depth of the shell's Kohn–Sham level without a hole, and its final-state part is the rest, which is negative where the hole is better screened. Satellites, multiplets and vibrations are left out.", "method": "Plane-wave PAW DFT in VASP 6.6.1, in r²SCAN, HSE06 and PBEsol, all on that one structure, with a cutoff of 450 eV, real-space projectors, Gaussian smearing of 0.05 eV, the Γ point, and the Coulomb kernel cut off across the vacuum. The PAW files are Ga_d, O, Si_GW, C, H and Cl_GW. Each energy is the difference of two self-consistent total energies, with and without the hole (ΔSCF). The hole is spherical and has no spin, and the rest of the core is frozen. The runs have no spin. The electron leaves the slab. Our own classical correction turns the thin slab, with a hole in every cell, into a thick solid with one hole. It treats the hole as a charge in a layered dielectric (after Komsa and Pasquarello, Phys. Rev. Lett. 110, 095505, 2013), whose permittivity is the slab's own answer to a field in r²SCAN. With a hole the bands' fillings are held, with few or no empty bands, so VASP's warnings of too few bands and of their order are expected. The energy is minimised until a step gains under 3 meV, or for at most 16 steps (twice, if those still gain over 30), in PBEsol from the ground state's orbitals, and then in each other functional from the last one's. That aims at the state which grows out of the ground state, though where the hole pulls an empty level down, electrons can drift into it. Charges are Bader's, from critic2, and count the hole's own. They're only a rough guide to a shift, since a hole makes its atom's basin swell, and the border between two atoms of one element moves easily. So a species' gain of Bader electrons overstates what the hole draws from the slab, most of all where its atom is bonded to the surface. A bond here is a distance within about 0.4 Å of the sum of two covalent radii. For H that is 0.3 Å, so a line's fragment may be named without an H that bridges to the surface.", "scale": "The calculation gives only differences, so each functional is made to match one measured line of each element, which no shift depends on: Si 2p3/2 at 107.1 eV in SiH4 gas (our estimate from the 107.3 eV that Ozaki et al., 2016 give for Si 2p, which we take for the doublet's centre); Cl 2p3/2 at 207.39 eV in HCl gas (as given by Beach, 1985); C 1s at 290.84 eV in CH4 gas (as given by Wang and Chong, 2025); Ga 2p3/2 at 1116.4 eV from the Fermi level in gallium (as given by the X-Ray Data Booklet), with HSE06 made to match r²SCAN on GaMe3 gas instead; O 1s at 539.9 eV in H2O gas (as given by Ozaki et al., 2016). ", "known_errors": "Our lab check was on OH, water and small molecules on oxides, half of them on TiO₂. r²SCAN missed 14 measured shifts between two lines of one element in one sample by 0.30 eV on average, or 11% of their mean size (HSE06 by 0.31 eV and PBEsol by 0.29 eV), and by 1.1 at most, and had the right sign in 14 of the 14 of 0.2 eV or more. It missed 4 distances between lines of unlike elements by 0.34 eV on average, or 0.16% (HSE06 by 0.26 eV and PBEsol by 0.53 eV), and by 0.5 at most. That met our own marks. It had no case like this one, with such a species on this sort of substrate, so these values' errors may be larger. The scale of Ga is set in a metallic crystal, and carries over to other materials less well. On such scales r²SCAN's binding energies of gases were off from measurements by -0.1 to +0.1 eV for Sn, -1.2 to -0.3 eV for Ti, -1.1 to -0.3 eV for Cr, +0.3 to +0.4 eV for Fe and +0.2 to +0.9 eV for Co (at most 0.3%), and no other element was tested. A distance between such a line and another element's has that error too, and shifts between like compounds should be surer. On the molecules by which we chose the PAW files, r²SCAN's shifts differed on average from those of all-electron PySCF, whose whole core relaxes, by 0.18 eV for Si (7%; 6 molecules; 0.11 eV in the final-state part alone), 0.09 eV for Cl (3%; 7 molecules; 0.03 eV in the final-state part alone), 0.05 eV for C (1%; 10 molecules; 0.03 eV in the final-state part alone), 0.04 eV for Ga (2%; 4 molecules; 0.29 eV in the final-state part alone) and 0.03 eV for O (2%; 8 molecules; 0.05 eV in the final-state part alone). In tests on a few insulators and semiconductors, a line moved by 0.03 eV on average and 0.16 at most with the holes twice as far apart, at the same coverage (21 holes, in PBEsol); by 0.03 eV on average and 0.10 at most with a thicker slab (9 holes, in PBEsol); by 0.01 eV on average and 0.08 at most with a finer k-mesh (15 holes, in PBEsol); by 0.03 eV on average and 0.13 at most with a cutoff of 600 eV and exact projectors (9 holes, in r²SCAN). Between our thin slabs of one compound, the distance of the substrate's own lines from each other varies by up to about 0.4 eV (0.7 in SrTiO₃). No shift of a surface species from a free molecule was checked against measurements, and such a one also has the error of the face's vacuum level. The lines are for this coverage, and include the field of the species in the other cells. In three PBEsol tests outside metals, a quarter of the coverage moved a line by 0.14 to 0.37 eV, or 14 to 27% of the species' change to the vacuum level. A line also depends on its structure: bonds 0.02 Å shorter moved one molecule's Hf 4f by 0.22 eV.", "substrate": {"about": "Its own lines are of a hole on one atom near the clean slab's middle, which is only 4 Å under its outermost atoms, moved by their initial-state shifts to the mean of that element's atoms there.", "binding_energy_eV": {"Ga 2p3/2": {"r²SCAN": 1123.11, "HSE06": 1123.21, "PBEsol": 1122.89}, "O 1s": {"r²SCAN": 536.34, "HSE06": 536.29, "PBEsol": 536.42}}, "standard_deviation_of_those_atoms'_levels_in_r²SCAN_eV": {"Ga": 0.11, "O": 0.21}, "electronic_permittivity_in_the_slab's_middle_in_r²SCAN": 3.9, "change_of_the_vacuum_level_from_the_clean_face's_in_r²SCAN_eV": -0.64}, "lines": [{"line": "Si 2p3/2", "atom": "Si1", "which_is": "Si in C3H9Si, bonded to 3 C, and to O of the surface", "atoms_like_it_with_itself": 1, "bond_lengths_ang": {"C": [1.87, 1.87, 1.87], "surface O": [1.7]}, "height_over_the_clean_face's_outermost_heavy_atom_ang": 1.8, "binding_energy_eV": {"r²SCAN": 106.85, "HSE06": 106.88, "PBEsol": 106.76}, "shifts": [{"from": "free SiMe3Cl's Si bonded to 3 C and Cl", "eV": {"r²SCAN": -0.07, "HSE06": -0.07, "PBEsol": -0.14}, "initial-state_part_in_r²SCAN_eV": 0.93, "final-state_part_in_r²SCAN_eV": -1.0}], "in_r²SCAN": {"bader_charge_without_and_with_the_hole_e": [2.88, 2.16], "species'_gain_of_bader_electrons_with_the_hole": 0.26, "correction_for_the_hole's_images_already_included_eV": 2.5}}, {"line": "Cl 2p3/2", "atom": "Cl2", "which_is": "Cl, bonded to 2 Ga of the surface", "atoms_like_it_with_itself": 1, "bond_lengths_ang": {"surface Ga": [2.31, 2.36]}, "height_over_the_clean_face's_outermost_heavy_atom_ang": 1.5, "binding_energy_eV": {"r²SCAN": 205.37, "HSE06": 205.37, "PBEsol": 205.35}, "shifts": [{"from": "free SiMe3Cl's Cl bonded to Si", "eV": {"r²SCAN": 0.04, "HSE06": 0.07, "PBEsol": 0.03}, "initial-state_part_in_r²SCAN_eV": 1.68, "final-state_part_in_r²SCAN_eV": -1.64}], "in_r²SCAN": {"bader_charge_without_and_with_the_hole_e": [-0.56, 0.08], "species'_gain_of_bader_electrons_with_the_hole": 0.32, "correction_for_the_hole's_images_already_included_eV": 2.34}}, {"line": "C 1s", "atom": "C3", "which_is": "C in C3H9Si, bonded to 3 H and Si", "atoms_like_it_with_itself": 3, "bond_lengths_ang": {"H": [1.09, 1.09, 1.1], "Si": [1.87]}, "height_over_the_clean_face's_outermost_heavy_atom_ang": 2.0, "binding_energy_eV": {"r²SCAN": 289.81, "HSE06": 289.86, "PBEsol": 289.82}, "shifts": [{"from": "free SiMe3Cl's C bonded to 3 H and Si", "eV": {"r²SCAN": -0.33, "HSE06": -0.31, "PBEsol": -0.38}, "initial-state_part_in_r²SCAN_eV": 0.9, "final-state_part_in_r²SCAN_eV": -1.23}], "in_r²SCAN": {"bader_charge_without_and_with_the_hole_e": [-0.74, -1.42], "species'_gain_of_bader_electrons_with_the_hole": 0.13, "range_of_the_like_atoms'_initial-state_shifts_from_this_one_eV": [-0.14, 0.13], "correction_for_the_hole's_images_already_included_eV": 2.5}}, {"line": "Ga 2p3/2", "atom": "Ga4", "which_is": "surface Ga bonded to 3 O, and to Cl of the species", "atoms_like_it_with_itself": 1, "bond_lengths_ang": {"O": [1.76, 1.83, 1.87], "species Cl": [2.36]}, "height_over_the_clean_face's_outermost_heavy_atom_ang": -0.1, "binding_energy_eV": {"r²SCAN": 1123.21, "HSE06": 1123.3, "PBEsol": 1123.03}, "shifts": [{"from": "the substrate's own line", "eV": {"r²SCAN": 0.1, "HSE06": 0.09, "PBEsol": 0.13}, "initial-state_part_in_r²SCAN_eV": 0.17, "final-state_part_in_r²SCAN_eV": -0.07}], "in_r²SCAN": {"bader_charge_without_and_with_the_hole_e": [1.83, 2.19], "correction_for_the_hole's_images_already_included_eV": 2.22}}, {"line": "Ga 2p3/2", "atom": "Ga5", "which_is": "surface Ga bonded to 3 O, and to Cl of the species", "atoms_like_it_with_itself": 1, "bond_lengths_ang": {"O": [1.81, 1.82, 1.87], "species Cl": [2.31]}, "height_over_the_clean_face's_outermost_heavy_atom_ang": -0.1, "binding_energy_eV": {"r²SCAN": 1124.0, "HSE06": 1124.1, "PBEsol": 1123.76}, "shifts": [{"from": "the substrate's own line", "eV": {"r²SCAN": 0.89, "HSE06": 0.89, "PBEsol": 0.86}, "initial-state_part_in_r²SCAN_eV": 0.96, "final-state_part_in_r²SCAN_eV": -0.07}], "in_r²SCAN": {"bader_charge_without_and_with_the_hole_e": [1.85, 2.21], "correction_for_the_hole's_images_already_included_eV": 2.24}}, {"line": "O 1s", "atom": "O6", "which_is": "surface O bonded to 2 Ga, and to Si of the species", "atoms_like_it_with_itself": 1, "bond_lengths_ang": {"Ga": [1.87, 2.14], "species Si": [1.7]}, "height_over_the_clean_face's_outermost_heavy_atom_ang": 0.2, "binding_energy_eV": {"r²SCAN": 537.48, "HSE06": 537.45, "PBEsol": 537.48}, "shifts": [{"from": "the substrate's own line", "eV": {"r²SCAN": 1.14, "HSE06": 1.15, "PBEsol": 1.05}, "initial-state_part_in_r²SCAN_eV": 0.96, "final-state_part_in_r²SCAN_eV": 0.18}], "in_r²SCAN": {"bader_charge_without_and_with_the_hole_e": [-1.46, -0.87], "correction_for_the_hole's_images_already_included_eV": 2.32}}], "agreement_of_the_functionals": {"shifts_whose_sign_they_agree_on": 3, "shifts_whose_sign_they_disagree_on": 0, "other_shifts_within_0.1_eV_of_zero_in_one_or_more": 3, "their_mean_span": "0.06 eV, or 14% of the shifts' mean size"}, "clean_face's_top_atoms'_binding_energies_in_r²SCAN_eV": ["O bonded to 2 Ga, 0.0 Å deep: 535.48", "Ga bonded to 3 O, 0.4 Å deep: 1123.61", "O bonded to 3 Ga, 0.0 Å deep: 536.66", "Ga bonded to 4 O, 0.4 Å deep: 1123.31", "Ga bonded to 6 O, 1.5 Å deep: 1123.10", "O bonded to 4 Ga, 1.7 Å deep: 536.50", "Ga bonded to 4 O, 1.5 Å deep: 1122.93", "O bonded to 3 Ga, 1.7 Å deep: 536.18"], "structure": {"about": "In Å, with z along the outward normal. The atoms with lines are numbered, and the rest of the species and the slab's nearest atoms follow.", "cell_ang": [[11.595, 0.0, 0.0], [-2.913, 11.854, 0.0], [0.0, 0.0, 22.0]], "atoms": ["Si1 0.00 0.00 0.00", "Cl2 -3.51 -2.07 -0.27", "C3 0.91 1.61 0.23", "Ga4 -4.76 -3.21 -1.91", "Ga5 -2.25 -0.95 -1.86", "O6 -0.53 -0.27 -1.60", "C -1.50 0.15 1.10", "H -1.17 0.61 2.04", "H -2.28 0.81 0.70", "H -1.97 -0.80 1.36", "H 2.00 1.51 0.20", "H 0.58 2.41 -0.44", "H 0.69 2.00 1.23", "C 0.95 -1.53 0.50", "H 1.83 -1.70 -0.12", "H 1.29 -1.48 1.54", "H 0.29 -2.40 0.43", "O -6.39 -3.84 -1.73", "O -3.52 0.33 -1.95", "O -2.06 -1.99 -3.34", "O -3.36 -4.38 -1.99", "O -4.75 -2.04 -3.37", "Ga 0.76 -0.20 -3.31", "O -0.53 3.98 -1.82", "O 2.22 0.18 -1.92", "Ga 2.33 2.07 -2.23", "O 2.32 3.80 -1.84", "Ga 0.91 -3.53 -2.18", "O -0.71 -4.00 -1.81", "O 0.99 -2.11 -3.36", "O 0.86 1.76 -3.39", "Ga -4.85 -3.04 -4.94", "Ga -2.04 -1.02 -4.94", "Ga 3.82 -0.62 -2.21", "Ga -7.50 -3.90 -3.19", "Ga -0.58 2.96 -3.31", "O 2.48 -4.31 -1.81", "Ga -5.03 -0.11 -3.29", "O -0.41 -0.19 -4.83", "Ga -3.49 -6.19 -2.28", "Ga -1.87 -3.96 -3.28"]}, "run_times": ["the ground state of a slab in VASP, in PBEsol and then r²SCAN and then HSE06, with its answer to a field (134 atoms): 3,092 s on 16 vCPUs (AMD EPYC).", "a core hole of a slab in VASP, in PBEsol and then r²SCAN and then HSE06, 6 runs (134 atoms): 1,905 to 3,487 s each on 16 vCPUs (AMD EPYC, Intel Xeon)."]}